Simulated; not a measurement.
{"formula": "CsKRuO4", "space_group": "P2_1/m", "property": "relaxed structure and formation energy", "method": {"name": "r²SCAN", "program": "dft", "known_error": "On oxides and halides in our tests, it missed measured formation enthalpies by 0.07 eV per atom and volumes by 1% on average. Its competing phases and elements may have used any of our builds. Put on one zero, their energies agreed within 0.13 meV per atom in nine of ten, but about one magnetic run in fifty ended in another state."}, "notes": ["A learned potential took the relaxation's first steps, and DFT finished it. No distortion of lower symmetry was looked for, except any that an order of spins or orbitals brings, so the crystal may be unstable against one.", "The hull is built from a list of measured and predicted phases of these elements, in the same method. Most of those were relaxed by a learned potential and then loosely by DFT, which in a few left the potential's cell as it was.", "In our tests the cohesive energies of 22 transition metals missed by 0.4 eV per atom on average, and a compound carries its elements' errors in proportion.", "A label such as O1 counts that element's sites, in the structure's order.", "The formation energy is relative to bcc Cs, bcc K, hcp Ru and O₂ molecules.", "Our list of phases has no other structure of this formula, so none was compared.", "Its gap is called direct or indirect in the zone of the magnetic cell, which is twice as large as the crystal's primitive cell and folds its bands.", "The calculation leaves out spin–orbit coupling, which is strong on Ru, and can change or remove the moments, and with them the order and any gap.", "r²SCAN can choose the wrong magnetic order, or give one to a crystal that really has none."], "caution": "Some of these results are doubtful; see the notes after them.", "structure": {"cell": {"a": 5.563, "b": 6.208, "c": 8.394, "beta": 104.15}, "sites": [["Cs", "2e", 0.1654, 0.25, 0.1216], ["K", "2e", 0.7886, 0.25, 0.4718], ["Ru", "2e", 0.4032, 0.25, 0.7324], ["O", "2e", 0.3009, 0.25, 0.5116], ["O", "2e", 0.7309, 0.25, 0.7816], ["O", "4f", 0.285, 0.0121, 0.7996]], "relaxed_in": "r²SCAN", "before_relaxation": {"source": "a calculated one from the Alexandria database", "space_group": "P2_1/m", "cell": {"a": 5.677, "b": 6.338, "c": 8.57, "beta": 103.27}, "sites": [["Cs", "2e", 0.1724, 0.25, 0.1226], ["K", "2e", 0.7862, 0.25, 0.4708], ["Ru", "2e", 0.3962, 0.25, 0.7283], ["O", "2e", 0.2953, 0.25, 0.5099], ["O", "2e", 0.7211, 0.25, 0.7769], ["O", "4f", 0.2803, 0.0133, 0.7975]]}}, "values": {"formation_energy_eV_per_atom": -1.477, "energy_above_hull_meV_per_atom": 27, "cohesive_energy_eV_per_atom": 4.22, "band_gap_eV": 1.36, "gap_is_direct": false, "least_direct_gap_eV": 1.38, "density_g_per_cm3": 3.98, "volume_Å3_per_atom": 20.08, "magnetic_order": "antiferromagnetic", "kind_of_order_is_decided_in_this_method": true, "net_moment_μB_per_formula_unit": 0.0, "dimensions_of_bonding": 3, "is_polar": false, "nearest_neighbours_Å": {"Ru–O": 1.76, "K–O": 2.7, "Cs–O": 3.17}, "neighbours": {"Cs": "10 O at 3.17 to 3.38 Å", "K": "7 O (5 at 2.70 to 2.81 and 2 at 3.15 Å) [2 more O at 3.70 Å]", "Ru": "4 O (2 at 1.76, 1 at 1.77 and 1 at 1.80 Å) [RuO₄ tetrahedron, angles 106 to 114°]", "O1": "1 Ru at 1.80 Å, 4 K (1 at 2.79, 1 at 2.81 and 2 at 3.15 Å) and 1 Cs at 3.17 Å", "O2": "1 Ru at 1.77 Å, 1 K at 2.70 Å and 3 Cs (2 at 3.22 and 1 at 3.26 Å)", "O3": "1 Ru at 1.76 Å, 1 K at 2.75 Å and 3 Cs (1 at 3.19, 1 at 3.29 and 1 at 3.38 Å)"}, "shortest_distances_of_other_pairs_Å": {"K–Ru": 3.42, "Cs–Ru": 3.81, "K–K": 3.85, "Cs–Cs": 3.92, "Cs–K": 3.96}, "lowest_mixture_of_other_formulas": [{"formula": "Cs2RuO4", "space_group": "Pnma", "share_of_atoms": 0.5, "formation_energy_eV_per_atom": -1.5, "structure_is_from": "the Materials Project"}, {"formula": "K2RuO4", "space_group": "P2_1/c", "share_of_atoms": 0.5, "formation_energy_eV_per_atom": -1.506, "structure_is_by_analogy": true}], "energy_above_that_mixture_meV_per_atom": 27}, "notes_on_the_results": {"notes": ["Without a U, the gap in r²SCAN of a compound with moments on an open d shell can be several times too narrow."]}, "run_times": {"relaxation_and_ground_state": ["The learned potential PET-MAD, first guess at the structure, which DFT may not use (14 atoms): 10 s on 4 vCPUs (AMD EPYC).", "r²SCAN single point, 7 runs (14 atoms): from 6 s (36 k-points, light settings) to 14 s (36 k-points, spin-polarised, light settings) on 4 vCPUs, summing to 74 s.", "r²SCAN single point, 10 runs (spin-polarised): from 6 s (28 atoms, 20 k-points, light settings) to 23 s (14 atoms, 150 k-points) on 16 vCPUs, summing to 1.8 min.", "r²SCAN relaxation (14 atoms, 36 k-points, spin-polarised, 6 steps): 7 s on 16 vCPUs (AMD EPYC).", "r²SCAN single point with band energies, 3 runs (28 atoms, 75 k-points, spin-polarised): from 29 s (bands at 15 k-points) to 69 s (bands at 44 k-points) on 16 vCPUs, summing to 2.5 min.", "Together these used 75 vCPU-minutes."]}}